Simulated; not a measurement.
{"formula": "C10H13BiCl2O2", "space_group": "P-1", "property": "orbital make-up of the electronic states", "method": {"name": "r²SCAN+rVV10, with Löwdin's projections of the states", "program": "our DFT code", "known_error": "In our tests on 61 crystals, our DFT code and VASP agreed within 0.05 eV on a centre and 1 point on a share nine times in ten, but another choice of orbitals often changes a share by 10 to 60% of itself, and typically moves a centre by 0.1 eV, or by 0.3 for an early metal's d and 0.7 for a metal's p."}, "notes": ["Our DFT code projects the states on free atoms' orbitals, made orthogonal by Löwdin's method, and our own script averages over energy, so counts and shares are approximate.", "A shell's centre is the mean energy of the middle 80% of its filled states, over all its element's atoms, and its marks are the means around their 10% and 90% points. Its count includes its share of the bonds, so a formally empty shell has one too.", "Energies are from the valence-band top, and states are counted down to −12 eV, or −17 for Bi 6s. A shell may have gaps between its marks, so its centre is a mean and needn't be a level. Weight in a distant band can pull a mark far out, and the centre too.", "The shares of the highest filled and the lowest empty state are means over any states that are degenerate with them. Those within 0.3 eV can differ, since a flatter band nearby can outweigh that state.", "The rest of the states lies in shells that aren't named, such as most elements' outer s, or in no orbital, as between the atoms.", "These states are calculated without spin–orbit coupling, which would split Bi 6p.", "The remaining notes are on the crystal's structure and ground state.", "In a crystal of molecules, the gap in r²SCAN+rVV10 was typically 35 to 45% narrower than by G₀W₀ in our tests.", "With spin–orbit coupling a gap in r²SCAN+rVV10 is usually too narrow, so it needn't be nearer the real one than the gap without."], "caution": "Some of these results are doubtful; see the notes after them.", "structure": {"cell": {"a": 8.327, "b": 8.783, "c": 9.289, "alpha": 66.95, "beta": 78.52, "gamma": 76.65}, "sites": [["H", "2i", 0.001, 0.5071, 0.2108], ["H", "2i", 0.0271, 0.2864, 0.2541], ["H", "2i", 0.0904, 0.7505, 0.933], ["H", "2i", 0.1128, 0.7957, 0.0988], ["H", "2i", 0.1303, 0.5941, 0.3741], ["H", "2i", 0.1996, 0.3931, 0.1618], ["H", "2i", 0.2401, 0.0278, 0.0524], ["H", "2i", 0.2919, 0.7094, 0.9944], ["H", "2i", 0.3225, 0.4848, 0.3118], ["H", "2i", 0.317, 0.6616, 0.527], ["H", "2i", 0.3717, 0.2846, 0.988], ["H", "2i", 0.3909, 0.5739, 0.7956], ["H", "2i", 0.4177, 0.9526, 0.941], ["C", "2i", 0.0869, 0.3877, 0.2462], ["C", "2i", 0.1711, 0.7929, 0.9834], ["C", "2i", 0.214, 0.4729, 0.4023], ["C", "2i", 0.2658, 0.4191, 0.5628], ["C", "2i", 0.2647, 0.2541, 0.6671], ["C", "2i", 0.2937, 0.0304, 0.9341], ["C", "2i", 0.3015, 0.2058, 0.8206], ["C", "2i", 0.3139, 0.5336, 0.6089], ["C", "2i", 0.345, 0.3216, 0.8679], ["C", "2i", 0.3544, 0.4838, 0.7607], ["Bi", "2i", 0.2257, 0.059, 0.5837], ["O", "2i", 0.1283, 0.35, 0.3996], ["O", "2i", 0.191, 0.9589, 0.8791], ["Cl", "2i", 0.1029, 0.9244, 0.3357], ["Cl", "2i", 0.4692, 0.1486, 0.3109]], "relaxed_in": "r²SCAN+rVV10", "starting_structure": "a measured one from the Crystallography Open Database"}, "values": {"filled_shells": {"H 1s": {"electrons_per_atom": 0.7, "centre_eV": -5.41, "lower_mark_eV": -10.3, "upper_mark_eV": -2.0}, "C 2p": {"electrons_per_atom": 2.9, "centre_eV": -4.72, "lower_mark_eV": -8.6, "upper_mark_eV": -0.8}, "Bi 6s": {"electrons_per_atom": 1.9, "centre_eV": -8.82, "lower_mark_eV": -12.4, "upper_mark_eV": -2.0}, "Bi 6p": {"electrons_per_atom": 1.7, "centre_eV": -2.64, "lower_mark_eV": -5.4, "upper_mark_eV": -0.3}, "O 2p": {"electrons_per_atom": 4.3, "centre_eV": -4.36, "lower_mark_eV": -7.9, "upper_mark_eV": -1.1}, "Cl 3p": {"electrons_per_atom": 5.5, "centre_eV": -1.6, "lower_mark_eV": -3.1, "upper_mark_eV": -0.6}}, "shares_within_0.3_eV_of_the_valence_band_top_percent": {"C 2p": 48, "Cl 3p": 29, "Bi 6p": 8, "Bi 6s": 6, "H 1s": 4, "O 2p": 2, "the rest": 3}, "shares_within_0.3_eV_of_the_conduction_band_bottom_percent": {"Bi 6p": 59, "C 2p": 16, "Cl 3p": 6, "O 2p": 5, "H 1s": 2, "the rest": 12}, "shares_of_the_highest_filled_state_percent": {"Cl 3p": 46, "C 2p": 26, "Bi 6p": 12, "Bi 6s": 9, "H 1s": 1, "O 2p": 1, "the rest": 4}, "shares_of_the_lowest_empty_state_percent": {"Bi 6p": 67, "C 2p": 9, "O 2p": 5, "Cl 3p": 4, "H 1s": 2, "the rest": 13}}, "ground_state": {"method": "r²SCAN+rVV10", "program": "our DFT code", "energy_above_hull_meV_per_atom": 192, "magnetic_order": "none"}, "notes_on_the_results": {"notes": ["What a shell has below the lowest energy that is counted, as in the 2s bands of N, O and F, is left out, so its count can be short. That limit may run through a band here, so the marks and centres of H 1s may depend on it."]}, "run_times": {"this_property": ["Our DFT code, r²SCAN+rVV10 single point with density of states (56 atoms, 36 k-points, 7×7×7 k-mesh for the density of states): 1.7 min on 16 vCPUs (AMD EPYC)."]}}